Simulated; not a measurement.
{"step": "AlH3* + CuI* → AlH3I* + Cu*", "face": "θ-CuAl₂(001)", "about": "Part of a network of reactions for the thermal atomic layer deposition of CuAl2 on itself. The slab was cut from the crystal at rev-vdW-DF2's lattice (a = 6.044, c = 4.870 Å), and is 7.1 Å thick, with its lowest 55% of atoms held and Al outermost. In rev-vdW-DF2 it had the lowest surface energy of 29 endings of 9 low-index faces that aren't polar, each in its smallest cell, at chemical potentials midway between those of the film's equilibria with its two neighbouring solids. In rev-vdW-DF2's tests of this slab with Cl, CO and an adatom, a finer k-mesh than the energies' moved an energy of adsorption by up to 0.07 eV (5.8%), a wider cell (where the site was the same) by 0.02 eV (1.8%), and more held layers by 0.10 eV (8.0%), where the percentages are of those energies' mean size. The film is taken to be this form of the crystal, though it may grow in another, or be amorphous.", "method": "Plane-wave PAW DFT in our DFT code. rev-vdW-DF2 made the structures and vibrations, from starts that learned potentials proposed, and r²SCAN+rVV10, optB88-vdW and RPBE are single points on those structures. optB88-vdW is close kin to rev-vdW-DF2, so their agreement shows little, and RPBE has no dispersion, so it binds large fragments too weakly. A star marks what is adsorbed. Each fragment is alone in its cell on a clean face, where a film that grows is crowded and rough. Energies are electronic, with no zero-point energy unless they say so. The slab is Al64Cu24, with its lowest 48 atoms held, in a cell of 1.46 nm² by 25 Å, with a dipole correction. Its k-mesh is 3×3 for structures and 3×3 for energies, which are extrapolated from a Gaussian smearing of 0.2 eV. Each energy had a search for lower electronic states. rev-vdW-DF2's also tested for a magnet, and the other methods have spin only where it found one. Wavenumbers are with the slab held still, so by the reduced mass the stretch of a bond to one of its atoms is too low, by up to about half where that atom is much the lighter. Reactants and products are each at their lowest found, and apart, from runs that aren't among those timed here. For a metal complex that any cycle doses, a whole silane, H2, O2, O3 and N2O, that is only among the forms in which it lands from the gas. Atoms count as bonded within 1.22 times the sum of their covalent radii plus 0.1 Å, and hollows of different stacking aren't told apart.", "search": "The learned potential PET-MAD began 18 scans and 40 guesses with the bonds half made, and refined the lowest, which it also tried at 24 other places. Another learned potential climbed from 32 copies of the lowest tops. DFT tried 3 of the lowest paths, and a lower one may exist. Moves between sites and conformers are taken to be faster than the step. One calculator jumped between all these structures, which is the likely cause of any warning on its trajectory's energy.", "known_errors": ["Against 15 barriers of small molecules on Ru, Rh, Ir and NiAl, derived from measurements (three are those of functionals that match molecular beams, one of them RPBE), the mean absolute error was 0.41 eV (46% of the mean size) in rev-vdW-DF2, 0.50 (55%) in r²SCAN+rVV10, 0.35 (39%) in optB88-vdW and 0.16 (18%) in RPBE. On average rev-vdW-DF2 put the 7 from the gas 0.56 eV (77%) too low, the 5 splittings on the surface 0.29 eV (31%) too low and the 3 recombinations 0.28 eV (22%) too high. In rev-vdW-DF2, 29 differences between them of over 0.2 eV (0.87 on average) were 58% off, and 86% had the right sign. So rev-vdW-DF2 missed our pass mark (0.2 eV and 25%, with differences under 50% off and 85% right in sign). RPBE met it. Trends between faces are barely tested. No measured case had a halogen, a precursor or a large ligand, or was on Mo or a silicide.", "In all 26 whole reactions that were checked against tabulated enthalpies (of metal halides, carbonyls and RuO₄), all four methods put the way from the gaseous precursor to the film too far uphill, by a mean 1.6 to 1.9 eV a molecule (47% to 57% of the mean size). Their spread doesn't show this error, and how it's shared among the steps is unknown.", "A random 162 steps were searched again on PET-MAD alone, about three times as hard and from another seed. In rev-vdW-DF2 its top was over 0.1 eV lower (about 14% of a typical barrier) in 24, and that much higher in 11. Only 10 of the lower ones were converged saddles that lead to the products, and those were at most 0.5 eV lower.", "As a test of the program alone, VASP made r²SCAN+rVV10 single points on the same structures for 1099 steps of smaller fragments without spin. Its barriers differed from our DFT code's by a mean 0.004 eV (0.6% of their mean size), and by at most 0.03."], "outcome": "The top is a saddle that was converged on DFT's forces, with a negative curvature along its mode. DFT relaxations from its two sides gave the structures before and after it. Those could stop at 0.05 eV/Å, so either may be a shelf and no true minimum.", "top_above_the_reactants_eV": {"rev-vdW-DF2": 0.59, "r²SCAN+rVV10": 0.73, "optB88-vdW": 0.52, "RPBE": 0.58, "range": "0.21 eV, 35% of their mean size (0.21 eV without RPBE)"}, "reaction_energy_eV": {"rev-vdW-DF2": 0.13, "r²SCAN+rVV10": -0.09, "optB88-vdW": 0.1, "RPBE": 0.23, "range": "0.32 eV, 233% of their mean size (0.22 eV without RPBE)", "signs": "differ"}, "rates": {"about": "By transition-state theory, at kT/h over the highest in free energy of the top and the two sides, with no tunnelling, diffusion or count of equivalent paths. Where two fragments meet, a constant is per site, and is to be multiplied by both coverages. The adsorbate's atoms vibrate harmonically on a rigid slab, with imaginary modes and those under 50 cm⁻¹ raised to that, which understates the entropy of what is loosely bound.", "°C": [200, 300, 400], "forward": {"rev-vdW-DF2_zero_point_change_to_the_top_eV": 0.0, "rev-vdW-DF2_prefactor_over_the_top_at_300_°C_per_s": "5.4e+12", "log10_rate_constant_per_s": {"rev-vdW-DF2": [6.4, 7.6, 8.4], "r²SCAN+rVV10": [5.0, 6.4, 7.3], "optB88-vdW": [7.1, 8.1, 8.9], "RPBE": [6.6, 7.7, 8.5], "range": [2.1, 1.7, 1.6], "range_without_RPBE": [2.1, 1.7, 1.6]}}, "backward": {"rev-vdW-DF2_zero_point_change_to_the_top_eV": -0.03, "rev-vdW-DF2_prefactor_over_the_top_at_300_°C_per_s": "9.6e+12", "log10_rate_constant_per_s": {"rev-vdW-DF2": [8.4, 9.2, 9.8], "r²SCAN+rVV10": [4.6, 6.1, 7.2], "optB88-vdW": [8.8, 9.6, 10.1], "RPBE": [9.6, 10.3, 10.7], "range": [5.0, 4.2, 3.5], "range_without_RPBE": [4.2, 3.5, 2.9]}}}, "in_rev-vdW-DF2": {"apart": {"AlH3*": "Al to 4 Al and 1 Cu; H to 1 Al (×3)", "CuI*": "Cu to 4 Al and 1 Cu; I to 1 Al", "AlH3I*": "Al to 4 Al and 1 Cu; H to 1 Al (×3); I to 1 Al", "Cu*": "Cu to 4 Al and 2 Cu"}, "along_the_path": {"before": {"eV_against_the_top_on_the_structures_mesh": -0.44, "parting_Cu5–I6_Å": 2.55, "forming_Al1–I6_Å": 5.84, "bonded": "Al to 3 Al; H to 1 Al (×2); Cu to 4 Al and 1 Cu; I to 1 Al"}, "top": {"eV_against_the_top_on_the_structures_mesh": 0.0, "parting_Cu5–I6_Å": 3.6, "forming_Al1–I6_Å": 3.92, "bonded": "Al to 3 Al; H to 1 Al (×2); Cu to 4 Al and 1 Cu; I to 2 Al"}, "after": {"eV_against_the_top_on_the_structures_mesh": -0.21, "parting_Cu5–I6_Å": 4.76, "forming_Al1–I6_Å": 2.95, "bonded": "Al to 3 Al; H to 1 Al (×2); Cu to 4 Al and 1 Cu; I to 1 Al"}}, "at_the_top": {"bonds_to_the_slab_Å": {"Al1–Al(s)": [2.62, 2.71, 3.02], "H3–Al(s)": [1.77], "H4–Al(s)": [1.78], "Cu5–Cu(s)": [2.37], "Cu5–Al(s)": [2.51, 2.53, 2.56, 2.58], "I6–Al(s)": [2.79, 3.17]}, "own_bonds_Å": {"Al1–H2": 1.59, "Al1–H3": 1.73, "Al1–H4": 1.73}, "bader_charge_e": "not given, as its basins were doubtful", "work_function_eV": {"clean": 4.06, "with_it": 4.47}, "d_band_centre_of_the_bonded_atoms_when_clean_eV": -3.8, "largest_move_of_a_slab_atom_Å": 0.37, "wavenumbers_cm-1": "27i 33 89 101 111 144 156 163 246 377 406 493 628 1044 1187 1319 1456 1875", "structure_Å": "Al1 0.00 0.00 2.18; H2 0.45 -0.05 3.70; H3 -0.93 1.43 1.87; H4 -1.29 -1.11 1.89; Cu5 3.43 6.36 1.29; I6 1.83 3.44 2.66; Al(s) 1.32 -0.50 -0.03; Al(s) -1.63 -1.61 0.22; Al(s) -0.77 1.57 0.11; Cu(s) 3.38 6.40 -1.08; Al(s) 1.31 5.40 0.23; Al(s) 2.37 8.40 0.23; Al(s) 4.44 4.33 0.06; Al(s) 5.43 7.42 0.20; Al(s) 2.48 2.49 0.12"}}, "doubts": ["Some of these results are doubtful; see the notes after them."], "notes_on_the_results": {"doubts": ["Cu* moves distant atoms of the slab by up to 0.63 Å, so its energy may include a change of the face itself."]}, "run_times": ["a search for a fragment's poses with the learned potential PET-MAD (92 atoms): 147 s on 16 vCPUs (AMD EPYC).", "a search for a step's saddles with the learned potential PET-MAD (94 atoms): 1,494 s on 16 vCPUs (AMD EPYC).", "rev-vdW-DF2 search for a saddle and its ends in our DFT code, with the learned potential PET-MAD choosing the steps (94 atoms): 1,684 s on 16 vCPUs (AMD EPYC).", "rev-vdW-DF2 relaxation of a slab in our DFT code (88 atoms): 45 s on 16 vCPUs (AMD EPYC).", "rev-vdW-DF2 single point on a slab in our DFT code, with a search for lower electronic states, 3 runs (88 to 94 atoms): 29 to 352 s each on 16 vCPUs (AMD EPYC).", "r²SCAN+rVV10 single point on a slab in our DFT code, with a search for lower electronic states, 2 runs (88 to 94 atoms): 112 to 141 s each on 16 vCPUs (AMD EPYC).", "optB88-vdW single point on a slab in our DFT code, with a search for lower electronic states, 2 runs (88 to 94 atoms): 32 to 58 s each on 16 vCPUs (AMD EPYC).", "RPBE single point on a slab in our DFT code, with a search for lower electronic states, 2 runs (88 to 94 atoms): 34 to 47 s each on 16 vCPUs (AMD EPYC).", "searches for saddles and their ends with a learned potential, and not DFT (94 atoms): 19 s on one shared H100.", "rev-vdW-DF2 force constants of an adsorbate by finite differences in our DFT code (94 atoms): 926 s on 16 vCPUs (AMD EPYC)."]}